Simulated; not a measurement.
{"formula": "ScInSe2", "space_group": "R3m", "property": "surface energy and work function", "of": {"face": "(0 0 0 1)", "terminations": ["half a plane of In, with Se at 2.31 Å beneath it as cut", "half a plane of In, with Se at 2.35 Å beneath it as cut"]}, "method": {"name": "r²SCAN+rVV10 on a slab", "program": "dft", "known_error": "In our r²SCAN tests, work functions were 0.2 eV too low on average and up to 0.7 (37 faces of 16 crystals), and five elements' mean surface energies within 21% of measurement; compounds' are untested."}, "notes": ["The surface stress is rough: in our test on one face of a metal, it went from 0.8 to 1.9 N/m with the mesh and the thickness.", "The cut leaves half of one plane on each side, and a face that ends in a whole plane can have very different values.", "The cut breaks 23.1 In–Se (3.21 to 3.24 Å) bonds per nm², for the two new faces together.", "The slab's two sides differ, so its energy and stress are their means, and any pair of numbers is in the order of the terminations.", "The slab is bare and stoichiometric. A learned potential (PET-OMat) chose its cut and starting positions, from which r²SCAN+rVV10 relaxed it, with its middle held. A reconstruction may have been missed, and no other thickness was tried."], "caution": "Some of these results are doubtful; see the notes after them.", "structure": {"cell": {"a": 3.869, "c": 23.192}, "sites": [["Sc", "3a", 0, 0, 0], ["In", "3a", 0, 0, 0.168], ["Se", "3a", 0, 0, 0.3999], ["Se", "3a", 0, 0, 0.6007]], "relaxed_in": "r²SCAN+rVV10", "starting_structure": "a calculated one from the Alexandria database", "slab": {"atoms": 16, "thickness_A": 15.5, "surface_cell": {"a": 3.87, "b": 6.7, "gamma": 90.0}}}, "values": {"mean_surface_energy_J_per_m2": 0.24, "work_function_eV": null, "mean_tensile_surface_stress_averaged_over_directions_N_per_m": 0.2, "outer_atoms_move_out_from_slab_middle_A": [{"In": -0.42}, {"In": -0.39}]}, "ground_state": {"method": "r²SCAN+rVV10", "program": "dft", "energy_above_hull_meV_per_atom": 46, "magnetic_order": "none"}, "notes_on_the_results": {"notes": ["The crystal has next to no gap, but the slab has one of 0.81 eV, and its Fermi level is taken at the middle of that. So its levels are unreliable, and aren't given as values.", "The atoms of so soft a crystal can stay where the learned potential left them, with forces under the limit, so the outer atoms' moves are unsure.", "The remaining notes are on the crystal's structure and ground state.", "Another structure of this formula, one built by analogy with a form of TlScSe₂, in space group R-3m, lies 10 meV per atom below the crystal.", "In r²SCAN+rVV10, a gap as narrow as this crystal's is often half the real one, or less."]}, "run_times": {"this_property": ["The learned potential PET-OMat, first guess at the structure, which DFT may not use (4 atoms): 10 s on 4 vCPUs (AMD EPYC).", "The learned potential PET-OMat, screening and relaxations of candidate slabs, 3 runs (at most 128 atoms): from 54 s (1 face) to 2.0 min (12 faces) on 16 vCPUs (AMD EPYC), summing to 4.0 min.", "r²SCAN+rVV10 relaxation in a fixed cell, 4 runs (cell with vacuum): from 46 s (16 atoms, 60 k-points, 5 steps) to 3.4 min (40 atoms, 25 k-points, 8 steps) on 16 vCPUs (AMD EPYC), summing to 6.9 min.", "r²SCAN+rVV10 single point, 6 runs: from 37 s (8 atoms, 1,029 k-points) to 2.2 min (40 atoms, 49 k-points, cell with vacuum) on 16 vCPUs (AMD EPYC), summing to 6.2 min.", "r²SCAN+rVV10 single point, 2 runs (4 atoms): 78 s (1,960 k-points) and 84 s (2,058 k-points) on 4 vCPUs (AMD EPYC).", "r²SCAN+rVV10 single point with band energies, 3 runs (cell with vacuum): from 59 s (16 atoms, 126 k-points, bands at 26 k-points) to 3.8 min (40 atoms, 49 k-points, bands at 20 k-points) on 16 vCPUs (AMD EPYC), summing to 6.2 min.", "Together these used 6.4 vCPU-hours.", "These runs were for 4 cuts of its faces together."]}}